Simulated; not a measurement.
{"formula": "Rb3NaNp3S8", "space_group": "R-3m", "property": "altermagnetism and spin splitting", "method": {"name": "r²SCAN+rVV10", "program": "dft", "known_error": "Its classing of a given order agreed with a second analysis for all 137 antiferromagnets in our tests, so it is as sure as the calculated order and structure."}, "notes": ["These values belong to the calculated collinear order, which may well not be the real one, and another order would have others.", "The values leave out spin–orbit coupling.", "The remaining notes are on the crystal's structure and ground state.", "A partly filled 5f shell has several states in r²SCAN, and a calculation can end in one that is up to 0.1 eV per atom above the lowest, with another gap and another ranking of the magnetic orders.", "The moments on neptunium are the spins alone, without the orbital moment, which opposes the spin and is usually as large or larger. The real moments on neptunium, and their order, may be quite different, or they may vanish.", "r²SCAN puts the filled 5f levels of neptunium too high and the empty ones too low, so the real gap may be much wider than r²SCAN's.", "With spin–orbit coupling a gap in r²SCAN+rVV10 is usually too narrow, so it needn't be nearer the real one than the gap without.", "r²SCAN+rVV10 can choose the wrong magnetic order, or give one to a crystal that really has none."], "values": {"is_altermagnet": false, "largest_spin_moment_within_a_sphere_μB": 2.93}, "structure": {"cell": {"a": 8.116, "c": 22.726}, "sites": [["Rb", "9d", 0.5, 0, 0.5], ["Na", "3a", 0, 0, 0], ["Np", "9e", 0.5, 0, 0], ["S", "6c", 0, 0, 0.2677], ["S", "18h", 0.1559, 0.8441, 0.6038]], "relaxed_in": "r²SCAN+rVV10", "starting_structure": "a calculated one from the Alexandria database"}, "ground_state": {"method": "r²SCAN+rVV10", "program": "dft", "energy_above_hull_meV_per_atom": 52, "magnetic_order": "antiferromagnetic"}, "notes_on_the_results": {"notes": ["In the calculated order, spins are opposed in 2/3 of the Np–Np pairs at 4.06 Å. The real crystal's pattern can be another.", "It isn't an altermagnet, since a translation takes one spin's atoms to the other's, which makes the two spins' bands the same at every k-point. None of the orders that were searched is one."]}}